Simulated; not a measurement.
{"formula": "Mg3MnO4", "space_group": "Pm-3m", "property": "magnetic ordering temperature, exchange couplings and magnons", "method": {"name": "r²SCAN linear response, with a classical Monte Carlo", "program": "The DFT code and UppASD 6.0.2"}, "notes": ["The spins are turned slightly, with all the electrons free to relax, and the energy is mapped on E = −Σ J e·e over pairs of unit vectors, so a positive J favours parallel spins.", "The magnons are from linear spin-wave theory without anisotropy.", "The response leaves out the U with which the crystal was relaxed.", "The Curie–Weiss temperature is much rougher than an ordering temperature, and can have the wrong sign where couplings compete.", "A coupling's neighbours are the number of such pairs that an atom of its first site has, on average.", "With the same couplings, quantum spins S would have mean-field and Curie–Weiss temperatures (S + 1)/S times as large as these classical ones.", "The remaining notes are on the crystal's structure and ground state.", "In our tests on oxides of divalent Mn or Ni, the gap in r²SCAN with a U was mostly too narrow, by up to 1.8 eV.", "r²SCAN+U can choose the wrong magnetic order, or give one to a crystal that really has none."], "structure": {"cell": {"a": 4.285}, "sites": [["Mg", "3c", 0, 0.5, 0.5], ["Mn", "1a", 0, 0, 0], ["O", "1b", 0.5, 0.5, 0.5], ["O", "3d", 0.5, 0, 0]], "relaxed_in": "r²SCAN+U (U = 1.7 eV on Mn)", "starting_structure": "a calculated one from the Materials Project"}, "values": {"neel_temperature_K": 277, "mean_field_temperature_K": 386, "curie_weiss_temperature_K": -408, "model_keeps_the_order": true, "magnon_bandwidth_meV": 41, "fastest_magnon_speed_km_per_s": 15, "mean_spins_with_what_they_induce_μB": {"Mn": 4.91}, "chief_couplings": [{"pair": "Mn–Mn", "distance_Å": 4.28, "neighbours": 6, "spins": "opposed", "J_meV": -17.1}, {"pair": "Mn–Mn", "distance_Å": 6.06, "neighbours": 12, "spins": "parallel", "J_meV": -0.3}, {"pair": "Mn–Mn", "distance_Å": 8.57, "neighbours": 6, "spins": "parallel", "J_meV": 0.13}]}, "ground_state": {"method": "r²SCAN+U", "program": "dft", "energy_above_hull_meV_per_atom": 31, "magnetic_order": "antiferromagnetic"}, "notes_on_the_results": {"notes": ["In this calculation it is an insulator.", "All of one atom's couplings add up to: Mn +99.7 meV. In such a sum each counts as positive where it favours this order. The model fades them out between 7 and 14 Å, and each sum is of the faded ones, though the chief couplings are given whole. In the model, parallel spins lie 103 meV per spin above this order, with the structure held.", "In the model this order is stable against every small turn, so no spiral, canting or other order lies lower.", "The response is on a k-mesh of 125 points, with a smearing of 0.05 eV.", "For Cr, Mn, Fe and Ni, r²SCAN's couplings are usually too strong (judging by Alaei et al., arXiv:2504.15764). Classical spins order too low, which partly hides that in the temperature.", "The remaining notes are on the crystal's structure and ground state.", "Another structure of this formula, one from the Materials Project in space group I4/mmm, lies 7 meV per atom below the crystal."]}, "run_times": {"this_property": ["r²SCAN single point (16 atoms, 5×5×5 k-mesh, spin-polarised, light settings): 8 s on 4 vCPUs (AMD EPYC).", "r²SCAN single point with exchange couplings (16 atoms, 5×5×5 k-mesh, spin-polarised): 3.2 min on 4 vCPUs (Intel Xeon).", "UppASD, classical Heisenberg Monte Carlo temperature scan with the model's ground state and spin waves (2 spins and 146 couplings per cell, supercells of some thousands of spins): 2.0 min on 2 vCPUs (AMD EPYC).", "Together these used 18 vCPU-minutes."]}}